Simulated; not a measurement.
{"molecule": "c-C3H6", "what": "How cyclopropane ionises, takes up an electron and breaks into ions, in the gas", "formula": "C3H6", "smiles": "C1CC1", "about": "Each species is calculated as one molecule in vacuum, in its lowest form found. Molecules are chosen to fill series, and some have never been made.", "series": ["The ions of alkanes, in the gas", "Ions by the loss of H from alkanes, in the gas"], "method": {"program": "PySCF 2.15.1, with density fitting. Our own code converges most of its orbitals, by direct minimisation, moves the atoms, and does some of its sums in a faster order.", "structures": "Relaxed in ωB97X-D3(BJ) and def2-TZVP (def2-SVP on C and H past 12 atoms), with core potentials beyond Kr, and with diffuse s and p functions for an anion. Differences of its forces gave the harmonic vibrations. Hirshfeld's charges and spins rest on spherical, spin-restricted Hartree–Fock atoms in their ground configurations, with fractional fillings.", "search": "A neutral's shapes, conformers and spins were searched with the learned potential OrbMol-v2, and then with DFT. Each ion was relaxed in its likely spins, first in def2-SVP, from the neutral's structure, from forms that the potential proposed and, with up to 8 atoms, from stretched and bent ones. It's the lowest form that any start reached, even if its bonds changed. Other isomers weren't searched for, and may lie lower.", "energies": "Differences of single points on those structures, with all electrons and scalar relativity (X2C), in x2c-TZVPPall with diffuse s, p and d functions (on H, x2c-TZVPall with a diffuse s). Each electronic state is the lowest found in ωB97X-D3(BJ), and the other methods start from it. Open shells are unrestricted, and so is a singlet where that was found to lower it. The main method is ωB97M-V, whose VV10 term is added after convergence, and B2GP-PLYP is a double hybrid. Each species has the spin that is lowest in ωB97M-V, unless all three other functionals put another lower. PBE0, and r²SCAN more so, tend to spread a hole or an extra electron too widely, which makes such ions too stable. An anion counts only if it holds its electron, in ωB97M-V and at its own structure, since the energy of one that doesn't depends on the basis.", "CCSD(T)": "On BHandHLYP's determinant of the same state, in x2c-QZVPPall with diffuse s to f functions (on H, x2c-TZVPPall with diffuse s and p). The empty orbitals are cut to the natural ones with fillings over about 10⁻⁴, and MP2 adds the rest. The valence is correlated, with the outer core of groups 1 to 12 and the filled d shell of groups 13 and 14. It isn't extrapolated to a complete basis.", "shared_terms": "Every method's value includes the same spin–orbit shift, from two-component X2C with Boettger's screening, in a split-valence basis, with 30% exact and 70% non-collinear Slater exchange, whose spin part is scaled where a transition metal's spin would otherwise change. In tests that scaling itself lowered a state by up to 0.14 eV (2% of an ionisation energy), and which states had it isn't recorded. The shift can also miss much of a degenerate level's lowering, which matters most in small radicals of heavy metals. Adiabatic values and thresholds are for 0 K, with the same unscaled zero-point energies. Vertical ones have none. An affinity is positive where the anion lies below the neutral."}, "checks_against_measurements": ["On 58 measured vertical ionisation energies of main-group molecules (all closed-shell, and mostly halides, hydrides and organics), ωB97M-V is off by a mean of 0.14 eV (1.3%), which passes the limit of 3% that was set beforehand, as do its trends. Its mean signed error is -0.7%, and its largest is 0.64 eV. Its differences between related molecules are 8% off, and 123 of the 123 that are clearly not zero have the right sign. The other methods' mean errors are PBE0-D3(BJ) 2.6% on 58, r²SCAN-D4 3.9% on 58, B2GP-PLYP-D3(BJ) 1.5% on 58, CCSD(T) 0.8% on 57.", "On 34 measured adiabatic ionisation energies of main-group molecules (mostly small hydrides, halides and alkyls, and none of Ga, In, Sn or Zn), ωB97M-V is off by a mean of 0.16 eV (1.6%), which passes the limit of 3% that was set beforehand, as do its trends. Its mean signed error is -1.5%, and its largest is 0.49 eV. Its differences between related molecules are 6% off, and 62 of the 63 that are clearly not zero have the right sign. The other methods' mean errors are PBE0-D3(BJ) 2.0% on 52, r²SCAN-D4 2.6% on 52, B2GP-PLYP-D3(BJ) 1.4% on 52, CCSD(T) 0.7% on 52. Cases that ωB97M-V was probably fitted to don't count for it.", "On 16 measured thresholds of dissociative ionisation (of halomethanes, three hydrides and three carbonyls), ωB97M-V is off by a mean of 0.25 eV (2.1%), which passes the limit of 3% that was set beforehand, as do its trends. Its mean signed error is -2.1%, and its largest is 0.86 eV. Its differences between related molecules are 8% off, and 20 of the 21 that are clearly not zero have the right sign. The other methods' mean errors are PBE0-D3(BJ) 0.8% on 16, r²SCAN-D4 2.1% on 16, B2GP-PLYP-D3(BJ) 4.0% on 16, CCSD(T) 1.0% on 14.", "Vertical affinities and the other thresholds have no check of their own."], "check_of_the_search": "120 of these molecules, of up to 25 atoms, were drawn at random and calculated again from other starts, with twice the search. Of 63 main-group ones, 59 kept their ionisation energies and adiabatic affinity within 0.05 eV (about 0.5% of an ionisation energy), and in 1 a value changed by over 0.2 eV or only one search found the ion. Of 57 with a transition metal, 54 kept their ionisation energies and adiabatic affinity within 0.05 eV (about 0.5% of an ionisation energy), and in none a value changed by over 0.2 eV or only one search found the ion.", "check_in_a_second_code": "Psi4 1.11 repeated ωB97M-V's single points for 56 small molecules drawn at random, from its own first guess and with no search for the electronic state. Of 99 adiabatic ionisation energies and affinities, 88 agree within 0.02 eV (about 0.2% of an ionisation energy, or 1% of an affinity), and 9 differ by over 0.1 eV. In 8 of those Psi4's total energies are the higher, as they would be if it stopped in a higher state. The median difference is 0.3 meV. ", "ionisation": {"vertical_ionisation_energy": {"eV": {"ωB97M-V": 10.86, "PBE0-D3(BJ)": 10.78, "r²SCAN-D4": 10.67, "B2GP-PLYP-D3(BJ)": 10.84, "CCSD(T)": 10.95}, "agreement": "They agree on its sign, and span 0.28 eV (3% of ωB97M-V's).", "of_which_eV": {"spin–orbit": 0.0}}, "adiabatic_ionisation_energy": {"eV": {"ωB97M-V": 9.7, "PBE0-D3(BJ)": 9.67, "r²SCAN-D4": 9.53, "B2GP-PLYP-D3(BJ)": 9.67, "CCSD(T)": 9.78}, "agreement": "They agree on its sign, and span 0.25 eV (3% of ωB97M-V's).", "of_which_eV": {"zero-point": -0.1, "spin–orbit": 0.0}}, "the_ion's_relaxation_from_the_neutral's_structure_in_ωB97M-V_eV": -1.06, "the_orbital_that_is_emptied_in_ωB97M-V": {"percent_on": {"C 2p": 90, "H 1s": 8}, "rms_radius_Å": 1.4, "without_that_electron_it_is_a": "doublet"}}, "attachment": {"notes": ["At the neutral's structure, c-C3H6⁻ isn't bound in these calculations, so no vertical affinity is given.", "No form of c-C3H6⁻ was found that holds its electron and lies less than 1 eV above c-C3H6, in ωB97X-D3(BJ) and without zero-point energy."]}, "breaking": {"a_threshold_is": "The least energy that an electron has to bring, for two parts at rest in their lowest forms. An ion can appear later than that, since no barrier or rate of breaking is calculated, and attachment happens only at the molecule's resonances, which aren't calculated either. A negative threshold means that the step gives out energy. To break a bond into neutrals or an ion pair, an electron usually has to excite the molecule first, which can take several eV more than the energy given. Only the breaks that are listed were calculated, and another, such as one within a ligand or the loss of H2 or HX, may need less.", "breaks": [{"parts": [{"species": "C3H5 (SMILES [CH]1CC1)", "spins": {"C3H5 (SMILES [CH]1CC1)": "doublet", "C3H5⁺ (from the SMILES [CH]1CC1)": "singlet", "C3H5⁻ (from the SMILES [CH]1CC1)": "singlet"}, "in_ωB97M-V_eV": {"adiabatic ionisation energy, to C3H5⁺ (from the SMILES [CH]1CC1) (rearranged)": 6.79, "adiabatic electron affinity": 0.35}, "notes": ["C3H5⁺ (from the SMILES [CH]1CC1) has 1 stretched or broken C–C bond (2.35 Å)."]}, {"species": "H", "name": "hydrogen atom", "spins": {"H": "doublet", "H⁺": "singlet", "H⁻": "singlet"}, "in_ωB97M-V_eV": {"adiabatic ionisation energy": 13.45, "adiabatic electron affinity": 0.76}}], "thresholds": [{"bond dissociation energy at 0 K": "c-C3H6 → C3H5 (SMILES [CH]1CC1) + H", "eV": {"ωB97M-V": 4.61, "PBE0-D3(BJ)": 4.44, "r²SCAN-D4": 4.36, "B2GP-PLYP-D3(BJ)": 4.53, "CCSD(T)": 4.61}, "agreement": "They agree on its sign, and span 0.25 eV (5% of ωB97M-V's).", "of_which_eV": {"zero-point": -0.4, "spin–orbit": 0.0}}, {"dissociative ionisation": "e⁻ + c-C3H6 → C3H5⁺ (from the SMILES [CH]1CC1) (rearranged) + H + 2 e⁻", "eV": {"ωB97M-V": 11.4, "PBE0-D3(BJ)": 11.49, "r²SCAN-D4": 11.43, "B2GP-PLYP-D3(BJ)": 11.24, "CCSD(T)": 11.42}, "agreement": "They agree on its sign, and span 0.25 eV (2% of ωB97M-V's).", "of_which_eV": {"zero-point": -0.36, "spin–orbit": 0.0}, "dissociation_energy_of_c-C3H6⁺_into_these_in_ωB97M-V_eV": 1.7}, {"dissociative ionisation": "e⁻ + c-C3H6 → C3H5 (SMILES [CH]1CC1) + H⁺ + 2 e⁻", "eV": {"ωB97M-V": 18.06, "PBE0-D3(BJ)": 18.08, "r²SCAN-D4": 17.97, "B2GP-PLYP-D3(BJ)": 18.11, "CCSD(T)": 18.22}, "agreement": "They agree on its sign, and span 0.25 eV (1% of ωB97M-V's).", "of_which_eV": {"zero-point": -0.4, "spin–orbit": 0.0}, "dissociation_energy_of_c-C3H6⁺_into_these_in_ωB97M-V_eV": 8.37}, {"dissociative attachment": "e⁻ + c-C3H6 → C3H5⁻ (from the SMILES [CH]1CC1) + H", "eV": {"ωB97M-V": 4.26, "PBE0-D3(BJ)": 4.26, "r²SCAN-D4": 4.22, "B2GP-PLYP-D3(BJ)": 4.27, "CCSD(T)": 4.24}, "agreement": "They agree on its sign, and span 0.05 eV (1% of ωB97M-V's).", "of_which_eV": {"zero-point": -0.44, "spin–orbit": 0.0}}, {"dissociative attachment": "e⁻ + c-C3H6 → C3H5 (SMILES [CH]1CC1) + H⁻", "eV": {"ωB97M-V": 3.85, "PBE0-D3(BJ)": 3.86, "r²SCAN-D4": 3.69, "B2GP-PLYP-D3(BJ)": 4.02, "CCSD(T)": 3.89}, "agreement": "They agree on its sign, and span 0.33 eV (9% of ωB97M-V's).", "of_which_eV": {"zero-point": -0.4, "spin–orbit": 0.0}}, {"ion pair": "e⁻ + c-C3H6 → C3H5⁺ (from the SMILES [CH]1CC1) (rearranged) + H⁻ + e⁻", "eV": {"ωB97M-V": 10.64, "PBE0-D3(BJ)": 10.91, "r²SCAN-D4": 10.75, "B2GP-PLYP-D3(BJ)": 10.73, "CCSD(T)": 10.7}, "agreement": "They agree on its sign, and span 0.27 eV (3% of ωB97M-V's).", "of_which_eV": {"zero-point": -0.36, "spin–orbit": 0.0}}]}], "notes": ["In ωB97M-V the lowest dissociative ionisation here is e⁻ + c-C3H6 → C3H5⁺ (from the SMILES [CH]1CC1) (rearranged) + H + 2 e⁻, at 11.40 eV. It's the lowest in the other methods too.", "Of the thresholds given, the lowest whose ion keeps its own bonds is e⁻ + c-C3H6 → C3H5 (SMILES [CH]1CC1) + H⁺ + 2 e⁻, at 18.06 eV.", "In ωB97M-V the lowest dissociative attachment here is e⁻ + c-C3H6 → C3H5 (SMILES [CH]1CC1) + H⁻, at 3.85 eV. It's the lowest in the other methods too."]}, "structures": [{"species": "c-C3H6", "spin": "singlet", "starts_relaxed": {"by the learned potential": 16, "by DFT": 1}, "in_ωB97X-D3(BJ)": {"parts": [{"part": "CH2", "count": 1, "distances_Å": {"C–H": [1.083, 1.083]}, "Hirshfeld_charge_e": 0.0}, {"part": "CH2", "count": 1, "distances_Å": {"C–C": 1.502, "C–H": [1.083, 1.083]}, "Hirshfeld_charge_e": 0.0}, {"part": "CH2", "count": 1, "distances_Å": {"C–C": [1.502, 1.502], "C–H": [1.083, 1.083]}, "Hirshfeld_charge_e": 0.0}], "zero_point_energy_eV": 2.234, "atoms_Å": "C 0.000 0.000 0.000; C -0.482 -1.422 0.004; C 0.981 -1.126 -0.163; H -0.002 0.540 0.939; H -0.223 0.609 -0.868; H -0.810 -1.845 0.946; H -1.030 -1.776 -0.861; H 1.642 -1.347 0.666; H 1.422 -1.278 -1.141"}}, {"species": "c-C3H6⁺", "spin": "doublet", "⟨S²⟩_in_ωB97M-V": 0.76, "starts_relaxed": {"by the learned potential": 18, "by DFT": 2}, "in_ωB97X-D3(BJ)": {"parts": [{"part": "CH2", "count": 1, "distances_Å": {"C–H": [1.088, 1.088]}, "Hirshfeld_charge_e": 0.23, "Hirshfeld_spin": 0.12}, {"part": "CH2", "count": 1, "distances_Å": {"C–C": 1.476, "C–H": [1.085, 1.085]}, "Hirshfeld_charge_e": 0.38, "Hirshfeld_spin": 0.44}, {"part": "CH2", "count": 1, "distances_Å": {"C–C": [1.476, 1.834], "C–H": [1.085, 1.085]}, "Hirshfeld_charge_e": 0.38, "Hirshfeld_spin": 0.44}], "zero_point_energy_eV": 2.133, "atoms_Å": "C 0.000 0.000 0.000; C -0.663 -1.319 0.032; C 1.119 -0.945 -0.188; H 0.010 0.515 0.959; H -0.233 0.593 -0.882; H -0.815 -1.843 0.969; H -1.059 -1.765 -0.875; H 1.679 -1.320 0.662; H 1.436 -1.242 -1.182"}}], "run_times": ["search over shapes, conformers and spins, with the learned potential OrbMol-v2, 2 runs (8 to 9 atoms): 12 s each on 4 vCPUs (AMD EPYC).", "ωB97X-D3(BJ) relaxations of a neutral species, with its vibrations, and its single points in four functionals and with spin–orbit coupling, and its ions at that structure, its Hartree–Fock orbitals and its dipole in small fields, in PySCF, 3 runs (1 to 9 atoms): 6 to 159 s each on 4 vCPUs (AMD EPYC, Intel Xeon).", "CCSD(T) in a quadruple-zeta basis, in PySCF, 8 runs (1 to 9 atoms): 4 to 103 s each on 4 vCPUs (AMD EPYC).", "search over the ions' shapes, conformers and spins, with the learned potential OrbMol-v2, 2 runs (8 to 9 atoms): 22 to 42 s each on 4 vCPUs (AMD EPYC).", "ωB97X-D3(BJ) relaxations of a cation, with its vibrations, and its single points in four functionals and with spin–orbit coupling, in PySCF, 3 runs (1 to 9 atoms): 4 to 308 s each on 4 vCPUs (AMD EPYC, Intel Xeon).", "ωB97X-D3(BJ) relaxations of an anion, in PySCF (9 atoms): 29 s on 4 vCPUs (AMD EPYC).", "ωB97X-D3(BJ) relaxations of an anion, with its vibrations, and its single points in four functionals and with spin–orbit coupling, in PySCF, 2 runs (1 to 8 atoms): 4 to 242 s each on 4 vCPUs (AMD EPYC)."]}